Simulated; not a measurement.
{"formula": "NaYbS2", "space_group": "R-3m", "property": "relaxed structure and ground state", "method": {"name": "PBE0", "program": "dft", "in_general": "The crystal is relaxed with density functional theory in a plane-wave PAW code, using PBE0, a hybrid functional with a quarter of exact exchange, with spin. DFT starts from a learned potential's guess (PET-MAD or PET-OMat) where that lies near the starting structure, and from the starting structure too where the guess goes far. A few collinear magnetic orders are tried wherever a moment survives, and the relaxation keeps the starting symmetry unless such an order lowers it. All this is at 0 K, for perfectly ordered crystals, without zero-point energy, spin–orbit coupling, a Hubbard U or long-range dispersion forces. Here r²SCAN relaxes each crystal first and searches its magnetic orders. PBE0 then relaxes it again on a coarser k-mesh, and its energy is corrected to the usual mesh by the change that r²SCAN shows between the two. In HSE06, where we tested it, that leaves an error of about 2 meV per atom in an insulator, and up to 20 in a metal. Where both functionals give a crystal no moments and a gap of over 0.15 eV, and r²SCAN shows that the coarser mesh displaces its structure, that is corrected in the same way."}, "notes": ["Yb's 4f electrons are in the valence. Functionals often place such levels poorly, and we haven't tested PBE0 on them."], "caution": "Some of these results are doubtful; see the notes after them.", "structure": {"cell": {"a": 3.922, "c": 19.823}, "sites": [["Na", "3a", 0, 0, 0], ["Yb", "3b", 0, 0, 0.5], ["S", "6c", 0, 0, 0.2412]], "relaxed_in": "PBE0", "starting_structure": "a measured one from the Crystallography Open Database", "before_relaxation": {"space_group": "R-3m", "cell": {"a": 3.901, "c": 19.736}, "sites": [["Na", "3a", 0, 0, 0], ["Yb", "3b", 0, 0, 0.5], ["S", "6c", 0, 0, 0.2428]]}}, "values": {"volume_Å3_per_atom": 22.0, "density_g_per_cm3": 4.91, "formation_energy_eV_per_atom": -1.862, "band_gap_eV": 3.02, "least_direct_gap_eV": 3.02, "magnetic_order": "antiferromagnetic", "net_spin_moment_μB_per_formula_unit": 0.0, "largest_atomic_spin_moment_μB": 0.98}, "measured": ["Measured at 293 K: a = 3.901 Å and c = 19.736 Å (Schleid and Lissner, European Journal of Solid State and Inorganic Chemistry 30, 829, 1993; COD 4030532). The relaxed volume is 1.5% larger. In the measured cell, the relaxed fractional coordinates put every atom within 0.04 Å of its measured place."], "notes_on_the_results": {"notes": ["Relaxed NaYbS₂: space group R-3m, 4 atoms in the primitive cell, 22.00 Å³ per atom, 4.91 g/cm³", "Neighbours: Na has 6 S at 2.91 Å [NaS₆ octahedron, angles 85 to 95°]. Yb has 6 S at 2.70 Å [YbS₆ octahedron]. S has 3 Yb at 2.70 Å and 3 Na at 2.91 Å. The shortest Na–Na distance is 3.92 Å and Yb–Yb 3.92 Å.", "Formation energy: −1.862 eV per atom, from bcc Na (space group Im-3m), fcc Yb (space group Fm-3m) and orthorhombic S₈ (space group Fddd).", "Magnetism: antiferromagnetic, with no net moment. Spins are opposed in 2/3 of the Yb–Yb pairs at 3.92 Å. The spins form (110) layers 2.0 Å apart, two up and two down. The moments within atomic spheres, whose radii are about 0.4 of each atom's shortest bond and so grow with it, are Yb ±0.98 μB. r²SCAN searched the magnetic orders from 11 collinear starts, and its best with opposed spins was then relaxed in PBE0, as were parallel spins. In PBE0 it lies 1.1 meV per Yb below them. r²SCAN ranked the orders without a gap, which changes the couplings, so an order that wasn't tried in PBE0 may lie lower. In r²SCAN itself, the best order with opposed spins lies 8.4 meV per Yb below parallel spins.", "PBE0 began from r²SCAN's result, and ran on a coarser k-mesh. r²SCAN makes this crystal a metal, unlike PBE0, so it can't correct the energy for that mesh, which may leave it off by a few meV per atom.", "r²SCAN had relaxed the crystal to 21.99 Å³ per atom.", "Band gap (PBE0): 3.02 eV, direct. That is in the zone of the magnetic cell, which is 4 times as large as the crystal's primitive cell and folds its bands. On this structure r²SCAN has no gap."]}, "run_times": {"this_calculation": ["r²SCAN single point, 15 runs: from 6 s (4 atoms, 392 k-points, light settings) to 1.9 min (8 atoms, 196 k-points, spin-polarised, light settings) on 4 vCPUs, summing to 8.7 min.", "r²SCAN single point, 10 runs (spin-polarised): from 20 s (4 atoms, 2,916 k-points) to 3.2 min (16 atoms, 784 k-points) on 16 vCPUs, summing to 11 min.", "r²SCAN relaxation, 5 runs (spin-polarised): from 48 s (4 atoms, 500 k-points, 7 steps) to 6.7 min (16 atoms, 784 k-points, 4 steps) on 16 vCPUs (AMD EPYC), summing to 13 min.", "PBE0 single point (16 atoms, 64 k-points, spin-polarised): 13 min on 32 vCPUs (AMD EPYC).", "PBE0 single point, 2 runs (spin-polarised): 1.9 min (4 atoms, 256 k-points) and 18 min (16 atoms, 48 k-points) on 16 vCPUs.", "PBE0 relaxation (4 atoms, 256 k-points, spin-polarised, 4 steps): 5.8 min on 16 vCPUs (AMD EPYC).", "PBE0 relaxation (16 atoms, 64 k-points, spin-polarised, 5 steps): 47 min on 32 vCPUs (AMD EPYC).", "r²SCAN single point with band energies (16 atoms, 280 k-points, bands at 199 k-points, spin-polarised): 96 s on 16 vCPUs (AMD EPYC).", "PBE0 single point with band energies (16 atoms, 48 k-points, bands at 4 k-points, spin-polarised): 31 min on 16 vCPUs (Intel Xeon).", "Together these used 55 vCPU-hours."]}}